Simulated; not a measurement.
{"formula": "FeV5O12", "space_group": "P1", "property": "relaxed structure and formation energy", "method": {"name": "r²SCAN+U (U = 2.5 eV on Fe and 1 eV on V)", "program": "dft", "known_error": "On oxides and halides with a U in our tests, it missed measured formation enthalpies by 0.03 eV per atom and volumes by 1% on average. Its competing phases and elements may have used any of our builds. Put on one zero, their energies agreed within 0.13 meV per atom in nine of ten, but about one magnetic run in fifty ended in another state."}, "notes": ["A learned potential took the relaxation's first steps, and DFT finished it. No distortion of lower symmetry was looked for, except any that an order of spins or orbitals brings, so the crystal may be unstable against one.", "The hull is built from a list of measured and predicted phases of these elements, in the same method. Most of those were relaxed by a learned potential and then loosely by DFT, which in a few left the potential's cell as it was.", "The energies of the metals with a U, and of O₂, F₂ and Cl₂, each have a shift that is fitted to measured formation enthalpies.", "A label such as V1 counts that element's sites, in the structure's order.", "The formation energy is relative to Fe's fitted energy, V's fitted energy and O₂'s fitted energy.", "In our tests on oxides, the gap in r²SCAN with a U missed measured ones by 0.5 eV on average, and was about as often too wide as too narrow.", "r²SCAN+U can choose the wrong magnetic order, or give one to a crystal that really has none.", "With a U, an order of the d orbitals can distort a crystal far more than it really does."], "caution": "Some of these results are doubtful; see the notes after them.", "structure": {"cell": {"a": 5.784, "b": 6.705, "c": 6.725, "alpha": 84.08, "beta": 74.85, "gamma": 75.09}, "sites": [["Fe", "1a", 0, 0, 0], ["V", "1a", 0.0129, 0.8793, 0.5245], ["V", "1a", 0.4919, 0.2974, 0.2982], ["V", "1a", 0.5047, 0.1709, 0.824], ["V", "1a", 0.5185, 0.6965, 0.7017], ["V", "1a", 0.9994, 0.4741, 0.1145], ["O", "1a", 0.0293, 0.9997, 0.2978], ["O", "1a", 0.1256, 0.2726, 0.9517], ["O", "1a", 0.1941, 0.4426, 0.2835], ["O", "1a", 0.3119, 0.7396, 0.5402], ["O", "1a", 0.4106, 0.8892, 0.8712], ["O", "1a", 0.4791, 0.1891, 0.5338], ["O", "1a", 0.5309, 0.4637, 0.8172], ["O", "1a", 0.6022, 0.1245, 0.1065], ["O", "1a", 0.7018, 0.4597, 0.2521], ["O", "1a", 0.8153, 0.7106, 0.5539], ["O", "1a", 0.8833, 0.0473, 0.7189], ["O", "1a", 0.9893, 0.7023, 0.9924]], "relaxed_in": "r²SCAN+U (U = 2.5 eV on Fe and 1 eV on V)", "before_relaxation": {"source": "a calculated one from the Alexandria database", "space_group": "C2", "cell": {"a": 10.135, "b": 9.196, "c": 5.888, "beta": 110.28}, "sites": [["Fe", "2a", 0, 0, 0], ["V", "2b", 0, 0.1703, 0.5], ["V", "4c", 0.2016, 0.4927, 0.4925], ["V", "4c", 0.2027, 0.6739, 0.9977], ["O", "4c", 0.1144, 0.0137, 0.4031], ["O", "4c", 0.1144, 0.1614, 0.8783], ["O", "4c", 0.135, 0.3191, 0.4704], ["O", "4c", 0.1357, 0.5742, 0.1938], ["O", "4c", 0.1434, 0.5978, 0.7008], ["O", "4c", 0.1474, 0.8473, 0.9863]]}}, "values": {"formation_energy_eV_per_atom": -2.286, "energy_above_hull_meV_per_atom": 48, "band_gap_eV": 0.27, "gap_is_direct": false, "least_direct_gap_eV": 0.39, "density_g_per_cm3": 3.43, "volume_Å3_per_atom": 13.5, "magnetic_order": "ferromagnetic", "kind_of_order_is_decided_in_this_method": true, "net_moment_μB_per_formula_unit": 7.0, "dimensions_of_bonding": 3, "is_polar": true, "nearest_neighbours_Å": {"V–O": 1.64, "Fe–O": 2.02}, "neighbours": {"Fe": "6 O at 2.02 to 2.26 Å [FeO₆ octahedron, uneven bonds, angles 76 to 101°]", "V1, V2, V4 and V5": "4 O at 1.64 to 1.78 Å [VO₄ tetrahedron, angles 106 to 114°]", "V3": "6 O at 1.98 to 2.09 Å [VO₆ octahedron, angles 81 to 96°]", "O1 and O12": "1 V at 1.64 to 1.66 Å and 1 Fe at 2.02 to 2.05 Å (V–O–Fe 148°)", "O2, O5, O8 and O11": "2 V (1 at 1.70 to 1.71 and 1 at 2.07 to 2.09 Å) and 1 Fe at 2.10 to 2.26 Å", "O3, O4, O9 and O10": "2 V at 1.75 to 1.78 Å (137 to 142° apart)", "O6 and O7": "2 V (1 at 1.66 to 1.67 and 1 at 1.98 to 2.00 Å) (151 to 155° apart)"}, "shortest_distances_of_other_pairs_Å": {"Fe–V": 3.27, "V–V": 3.29}, "lowest_mixture_of_other_formulas": [{"formula": "VO2", "space_group": "P2_1/c", "share_of_atoms": 0.667, "formation_energy_eV_per_atom": -2.465, "structure_is_from": "our own calculations"}, {"formula": "Fe2V4O13", "space_group": "P2_1/c", "share_of_atoms": 0.264, "formation_energy_eV_per_atom": -2.169, "structure_is_from": "the Materials Project"}, {"formula": "Fe2O3", "space_group": "R-3c", "share_of_atoms": 0.069, "formation_energy_eV_per_atom": -1.703, "structure_is_from": "the Materials Project"}], "energy_above_that_mixture_meV_per_atom": 48}, "notes_on_the_results": {"notes": ["The crystal's relaxation began in space group C2 with 18 atoms in the primitive cell, and didn't keep that symmetry.", "Through its 6 O, Fe shares edges with 2 V, and corners with 6 V. Through their 4 O, V1 and V5 each share corners with 2 Fe and 3 V (V–O–V 123 to 142°). Through their 4 O, V2 and V4 each share corners with 1 Fe and 4 V (V–O–V 124 to 155°). Through its 6 O, V3 shares edges with 2 Fe, and corners with 6 V (V–O–V 123 to 155°).", "Another structure of this formula, one from our own calculations in space group P-1, lies 11 meV per atom below the crystal. That structure has a formation energy of −2.297 eV per atom and 10.0 Å³ per atom, and is listed with 18 atoms in its primitive cell. On its own mesh of k-points, that structure's gap is zero in r²SCAN+U (a full calculation may find another magnetic order, and a gap that differs by about 1 eV).", "Occupations of the d shells' natural orbitals, out of 1 for each spin, with U = 2.5 eV on Fe and 1 eV on V: Fe, majority 0.99 × 3, 0.98, 0.97 and minority 0.96, 0.12, 0.08, 0.04, 0.03; V3, majority 0.90, 0.83, 0.77, 0.20, 0.18 and minority 0.17, 0.15, 0.06, 0.05 × 2; V2, majority 0.43, 0.41, 0.37, 0.32, 0.30 and minority 0.33, 0.32, 0.28, 0.24, 0.23; V4, majority 0.40, 0.38, 0.37, 0.32, 0.29 and minority 0.34, 0.33, 0.29, 0.26, 0.24. Other sites are left out.", "The electrons with a U may settle in several states, and this is the lowest that a search found in this cell. The orbitals with a U have less symmetry than the starting structure, and the atoms were free to follow.", "The band gap is indirect, from Γ to a point near k = (0.41, 0.31, 0.25). Both edges of the gap belong to the majority spin. The least direct gap within one spin lies at a point near k = (0.3, 0.05, 0.1). Here k is in the reciprocal axes of the conventional cell."]}, "run_times": {"relaxation_and_ground_state": ["The learned potential PET-OMat, first guess at the structure, which DFT may not use (18 atoms): 12 s on 4 vCPUs (AMD EPYC).", "r²SCAN+U single point, 3 runs (18 atoms, 36 k-points, spin-polarised): 38 to 51 s each on 4 vCPUs (AMD EPYC), summing to 2.2 min.", "r²SCAN+U single point, 33 runs: from 11 s (18 atoms, 36 k-points, spin-polarised, light settings) to 2.0 min (36 atoms, 112 k-points, spin-polarised) on 16 vCPUs, summing to 29 min.", "r²SCAN+U search for the lowest filling of the orbitals, 3 runs (18 atoms, 12 k-points, spin-polarised, light settings): 58 s to 7.0 min each on 4 vCPUs (AMD EPYC), summing to 12 min.", "r²SCAN+U relaxation, 7 runs (spin-polarised): from 20 s (18 atoms, 80 k-points, 2 steps) to 3.7 min (36 atoms, 40 k-points, 7 steps) on 16 vCPUs (AMD EPYC), summing to 16 min.", "r²SCAN+U single point with band energies, 3 runs (18 atoms, 224 k-points, spin-polarised): from 51 s (bands at 15 k-points) to 97 s (bands at 296 k-points) on 16 vCPUs (AMD EPYC), summing to 3.6 min.", "Together these used 14 vCPU-hours."]}}